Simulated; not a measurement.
{"formula": "MnCoPtZn", "space_group": "F-43m", "property": "relaxed structure and formation energy", "method": {"name": "r²SCAN", "program": "our DFT code", "known_error": "On magnetic metals in our tests, it missed measured formation enthalpies by 0.08 eV per atom and volumes by 2% on average. Its competing phases and elements may have used any of our builds. Put on one zero, their energies agreed within 0.13 meV per atom in nine of ten, but about one magnetic run in fifty ended in another state."}, "notes": ["A learned potential took the relaxation's first steps, and DFT finished it. No distortion of lower symmetry was looked for, except any that an order of spins or orbitals brings, so the crystal may be unstable against one.", "The values with spin–orbit coupling rest on a further run, with no atom moved and the spins started along c. All the others leave it out. In our tests on six compounds, our DFT code and VASP differed by 0.01 eV per atom on average in the coupling's effect on the formation energy.", "The hull is built from a list of measured and predicted phases of these elements, in the same method. Most of those were relaxed by a learned potential and then loosely by DFT, which in a few left the potential's cell as it was.", "In our tests the cohesive energies of 22 transition metals missed by 0.4 eV per atom on average, and a compound carries its elements' errors in proportion.", "The states at the Fermi level are averaged over about 0.1 eV.", "Our list of phases has no other structure of this formula, so none was compared.", "r²SCAN puts the magnetic metals Cr, Fe and Co too low in energy beside many of their compounds, so one that has been made can seem unstable, most of all where that element is among its competing phases. In our tests, the formation energies of CoSb, Co₂P, Zr₂Co, HfCo₂, FeGe, FeSi and Cr₃Si lay about 0.1 to 0.2 eV per atom above measured ones, but those of Pt's alloys with Cr or Fe (CrPt₃, FePt, FePt₃ and Fe₃Pt) lay about as far below.", "r²SCAN can give a metal moments that are too large, or that the real one lacks, and can choose the wrong order."], "caution": "Some of these results are doubtful; see the notes after them.", "values": {"formation_energy_eV_per_atom": -0.368, "energy_above_hull_meV_per_atom": 71, "cohesive_energy_eV_per_atom": 4.14, "band_gap_eV": 0.0, "states_at_fermi_level_per_eV_per_atom": 0.31, "unenhanced_sommerfeld_coefficient_mJ_per_K2_per_mol_of_atoms": 0.73, "density_g_per_cm3": 11.47, "volume_Å3_per_atom": 13.54, "magnetic_order": "antiferromagnetic", "kind_of_order_is_decided_in_this_method": true, "net_moment_μB_per_formula_unit": 0.0, "formation_energy_with_spin_orbit_eV_per_atom": -0.357, "band_gap_with_spin_orbit_eV": 0.0, "states_at_fermi_level_with_spin_orbit_per_eV_per_atom": 0.31, "dimensions_of_bonding": 3, "is_polar": false, "nearest_neighbours_Å": {"Co–Zn": 2.6, "Mn–Pt": 2.6}, "neighbours": {"Mn": "4 Pt at 2.60 Å, 4 Co at 2.60 Å and 6 Zn at 3.00 Å", "Co": "4 Zn at 2.60 Å, 4 Mn at 2.60 Å and 6 Pt at 3.00 Å", "Pt": "4 Mn at 2.60 Å, 4 Zn at 2.60 Å and 6 Co at 3.00 Å", "Zn": "4 Co at 2.60 Å, 4 Pt at 2.60 Å and 6 Mn at 3.00 Å"}, "lowest_mixture_of_other_formulas": [{"formula": "MnCo2", "space_group": "Cmmm", "share_of_atoms": 0.375, "formation_energy_eV_per_atom": -0.151, "structure_is_from": "our own calculations"}, {"formula": "PtZn2", "space_group": "Cmcm", "share_of_atoms": 0.375, "formation_energy_eV_per_atom": -0.512, "structure_is_from": "Alexandria"}, {"formula": "MnPt", "space_group": "P4/mmm", "share_of_atoms": 0.25, "formation_energy_eV_per_atom": -0.76, "structure_is_from": "the Materials Project"}], "energy_above_that_mixture_meV_per_atom": 71}, "structure": {"cell": {"a": 6.006}, "sites": [["Mn", "4a", 0, 0, 0], ["Co", "4c", 0.25, 0.25, 0.25], ["Pt", "4d", 0.75, 0.75, 0.75], ["Zn", "4b", 0.5, 0.5, 0.5]], "relaxed_in": "r²SCAN", "before_relaxation": {"source": "a calculated one from the Open Quantum Materials Database", "space_group": "F-43m", "cell": {"a": 5.956}, "sites": [["Mn", "4a", 0, 0, 0], ["Co", "4c", 0.25, 0.25, 0.25], ["Pt", "4d", 0.75, 0.75, 0.75], ["Zn", "4b", 0.5, 0.5, 0.5]]}}, "notes_on_the_results": {"notes": ["The formation energy is relative to antiferromagnetic δ-Mn (lower in r²SCAN than its usual form), ferromagnetic fcc Co (lower in r²SCAN than its usual form), fcc Pt and hcp Zn.", "In its magnetic order, a distortion strains the crystal by up to 0.4% and shifts atoms by up to 0.02 Å, which is averaged out in the structure that is given."]}, "run_times": {"relaxation_and_ground_state": ["The learned potential PET-OMat, first guess at the structure, which DFT may not use (4 atoms): 6 s on 4 vCPUs (Intel Xeon).", "Our DFT code, r²SCAN single point, 11 runs (spin-polarised): from 7 s (4 atoms, 6×6×6 k-mesh) to 64 s (16 atoms, 216 k-points, light settings) on 4 vCPUs (AMD EPYC), summing to 4.2 min.", "Our DFT code, r²SCAN single point, 2 runs (spin-polarised): 19 s (16 atoms, 216 k-points, light settings) and 19 s (8 atoms, 2,048 k-points) on 16 vCPUs (AMD EPYC).", "Our DFT code, r²SCAN relaxation (4 atoms, 9×9×9 k-mesh, spin-polarised, 5 steps): 13 s on 4 vCPUs (AMD EPYC).", "Our DFT code, r²SCAN relaxation, 3 runs (spin-polarised): from 12 s (8 atoms, 392 k-points, 6 steps) to 37 s (16 atoms, 200 k-points, 7 steps) on 16 vCPUs (AMD EPYC), summing to 64 s.", "Our DFT code, r²SCAN single point with band energies (8 atoms, 2,048 k-points, bands at 213 k-points, spin-polarised): 32 s on 16 vCPUs (AMD EPYC).", "Our DFT code, r²SCAN single point with density of states (8 atoms, 196 k-points, 1,568-point k-mesh for the density of states, spin-polarised): 12 s on 16 vCPUs (AMD EPYC).", "Our DFT code, r²SCAN+SOC single point with density of states (8 atoms, 196 k-points, 1,568-point k-mesh for the density of states): 52 s on 16 vCPUs (AMD EPYC).", "Together these used 71 vCPU-minutes."]}}